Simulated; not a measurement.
{"formula": "RuIn3", "space_group": "P4_2/mnm", "property": "point defect", "of": {"defect": "Ge on In's site", "site": ["In", "4c", 0, 0.5, 0]}, "method": {"name": "r²SCAN supercell at one k-point, searched from several starting structures in PBEsol, corrected for its size, and set against HSE06's band edges", "program": "VASP 6.6.1, with our DFT code for the band edges and the permittivity, and pydefect 0.10.1 for the correction", "known_error": "Twenty donors' levels were 0.15 eV from measured ones on average, but the seven deeper than 0.1 eV were 0.4 off and the worst 1.4; formation energies were 0.5 eV off for Schottky and Frenkel pairs, nearly all in halides, and a like calculation of neutral oxygen vacancies was 0.8 eV off."}, "notes": ["Charges from +1 to −1 were calculated, in a supercell of 48 atoms whose images lie 9.9 Å apart. There, at one mean-value k-point, away from Γ, VASP relaxed nine defect structures with PBEsol, and then, with r²SCAN, the best at each charge that the defect held. A relaxation stops, often at its first step in the second functional, once it is predicted to gain under 4 meV more in the first or 8 meV in the second, and that gain is counted. One that runs out of steps may have up to 50 meV left. The size correction (after Kumagai and Oba) uses a static permittivity of 35 to 39 by axis. Of two sites it is on the one that is lowest at a charge of +1, by 0.10 eV in PBEsol. Its other charges were started only there, and on another site its levels may differ.", "This method can miss carriers that trap themselves on low-spin Co in its oxides, so it may miss one on Ru here, and a shallow level may in truth be deep.", "A DX centre isn't ruled out, since the search has missed that deep state of charge −1 in other such donors. Only the nearest neighbours are listed, so longer bonds may be left out.", "The remaining notes are on the crystal's structure and ground state.", "In an intermetallic compound, boride, carbide or silicide of a transition metal, the gap in r²SCAN can be too wide as well as too narrow."], "structure": {"cell": {"a": 7.023, "c": 7.298}, "sites": [["Ru", "4f", 0.1561, 0.1561, 0], ["In", "4c", 0, 0.5, 0], ["In", "8j", 0.3449, 0.3449, 0.2636]], "relaxed_in": "r²SCAN", "starting_structure": "a calculated one from the Materials Project"}, "values": {"host_band_gap_eV": 0.56, "stable_charges": [1, 0], "transition_levels": [{"charges": "+1/0", "above_valence_band_eV": 0.56, "below_conduction_band_eV": 0.01, "kind": "shallow donor"}], "formation_energy_with_fermi_level_at_valence_band_top_eV": {"+1": -0.1, "0": 0.46}, "formation_energy_with_fermi_level_in_mid_gap_eV": 0.18, "growth_for_these_energies": {"favours_the_defect": "most", "chemical_potentials_from_elements_at_0_K_eV": {"Ge": 0.0, "In": -0.05}, "in_equilibrium_with": ["elemental Ge", "solid Ru₂Ge₃ from the Materials Project"]}}, "ground_state": {"method": "r²SCAN", "program": "our DFT code", "energy_above_hull_meV_per_atom": 0, "magnetic_order": "none"}, "notes_on_the_results": {"notes": ["Aligned by the mean electrostatic potential, HSE06's valence-band top lies 0.14 eV below r²SCAN's, and its conduction-band bottom 0.03 eV above r²SCAN's, whose gap is 0.40 eV with the supercell's settings. Unless it is said below, a deep level stays put while those edges move, so its depth changes by that edge's shift.", "The level (+1/0) is shallow: no deeper state of its electron was found by a search that began in PBEsol, and a hydrogen-like model with a calculated band mass of 0.74 free-electron masses binds it by under 0.01 eV.", "At a charge of +1, it has 2 Ru at 2.43 Å and 4 In at 3.16 Å, where In had 2 Ru at 2.65 Å and 4 In at 3.17 Å.", "With the Fermi level less than 0.10 eV above the valence-band top its energy is below zero, so it would form until it had pushed the Fermi level back."]}, "run_times": {"this_property": ["Our DFT code, r²SCAN single point (16 atoms, 36 k-points): 10 s on 4 vCPUs (AMD EPYC).", "Our DFT code, HSE06 single point with band energies (16 atoms, 54 k-points, bands at 7 k-points): 4.2 min on 16 vCPUs (AMD EPYC).", "Our DFT code, r²SCAN single point with band energies (16 atoms, 54 k-points, bands at 4 k-points): 9 s on 4 vCPUs (AMD EPYC).", "Our DFT code, r²SCAN DFPT Γ-point phonons, permittivity and Born charges with their ground state (16 atoms, 108 k-points, 108-point k-mesh for the density and further k-points of its own for the field's response): 2.0 min on 16 vCPUs (AMD EPYC).", "pydefect, finite-size charge corrections, 8 runs: 2 s each on 4 vCPUs (AMD EPYC), summing to 16 s.", "Its runs, timed or not, include those on the perfect crystal, and any on an element, but not those behind its hull of competing phases."]}}